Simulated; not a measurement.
{"formula": "Pt1.5Sc1.5In", "space_group": "Pm", "property": "random alloy", "of": {"alloy": "(Pt1-xScx)3In", "x": 0.5}, "method": {"name": "r²SCAN on a special quasirandom cell of 64 atoms, at 0 K and without the entropy of mixing", "program": "The DFT code, and icet 4.0 for the arrangement", "known_error": "We have no test on such alloys, and in our tests on eight alloys of two metals, the mixing energy missed the measured or fitted one by 17 meV per atom on average, and by 48 in Cu–Au."}, "notes": ["Pt is spread evenly over 3 kinds of site, though real atoms may prefer one.", "Our list of phases has no other structure of this formula, so none was compared."], "caution": "Some of these results are doubtful; see the notes after them.", "structure": {"cell": {"a": 4.321, "b": 4.321, "c": 4.321, "beta": 90}, "sites": [[{"Pt": 0.5, "Sc": 0.5}, "1a", 0, 0, 0], [{"Pt": 0.5, "Sc": 0.5}, "1a", 0.4167, 0, 0.5], [{"Pt": 0.5, "Sc": 0.5}, "1b", 0.5, 0.5, 0.1667], ["In", "1b", 0, 0.5, 0.5]], "relaxed_in": "r²SCAN", "starting_structure": "one between the relaxed Pt3In and Sc3In, both begun in the structure of Pt3In, which is a measured one from the Crystallography Open Database"}, "values": {"mixing_energy_meV_per_atom": -465.8, "interaction_parameter_eV_per_shared_site": -2.484, "formation_energy_eV_per_atom": -0.865, "net_spin_moment_μB_per_atom": 0.0, "density_g_per_cm3": 9.87, "volume_Å3_per_atom": 19.97, "volume_above_vegards_law_percent": 3.7, "mean_lengths_of_the_given_structures_bonds_Å": {"Pt–Pt": 4.21, "Pt–Sc": 3.6, "Pt–In": 3.38, "Sc–Sc": 4.4, "Sc–In": 3.41}}, "ground_state": {"method": "r²SCAN", "program": "dft", "energy_above_hull_meV_per_atom": 235}, "notes_on_the_results": {"notes": ["The cell didn't keep the structure that is given, since its atoms moved up to 3.9 Å from their sites and it was strained by 8%, so its values are those of a distorted form.", "Among measured and predicted phases the hull is of ScPtIn (P-62m) and ScPt (Cmcm), and lies 701 meV per atom below the end members in this structure, from which the mixing energy is taken.", "The mixing energy takes the end members on the cell's own k-points, and would be −465.7 meV per atom with them on their usual meshes. In our tests on small cells of metals, the k-points left errors of up to 4 meV per atom in the mixing energy.", "The cell's spins were started in the ferromagnetic order that was found for Sc3In. No other start was tried, so a lower state may exist, and a real alloy's spins may be disordered. The mixing energy is taken from each end member's own lowest state, which for Pt3In has no moments.", "The cell ended with next to no moment.", "The distances are means over each shared site's 4 or 6 or 12 nearest atoms in the structure that is given, and leave out any bond that the cell has formed since.", "The structure is the supercell's average, in Pt3In's symmetry, and the atoms lie up to 3.90 Å from its sites. A learned potential took the relaxation's first steps, and DFT finished it.", "The formation energy is relative to fcc Pt, hcp Sc (ferromagnetic in r²SCAN, unlike the real metal; the moments lower it by about 40 meV per atom) and tetragonal In.", "The ScPt on the hull lies 15 meV per atom below a measured form, which is in space group Pm-3m (COD 1523662)."]}, "run_times": {"this_property": ["r²SCAN single point, 19 runs: from 2 s (4 atoms, 500 k-points, light settings) to 55 s (8 atoms, 216 k-points, spin-polarised, light settings) on 4 vCPUs, summing to 5.7 min.", "r²SCAN single point, 3 runs: from 36 s (8 atoms, 1,728 k-points, spin-polarised) to 16 min (64 atoms, 80 k-points) on 16 vCPUs (AMD EPYC), summing to 18 min.", "r²SCAN relaxation, 3 runs (4 atoms, 4 steps): from 11 s (500 k-points, spin-polarised) to 48 s (3,456 k-points) on 4 vCPUs (AMD EPYC), summing to 71 s.", "r²SCAN relaxation, 5 runs (spin-polarised): from 11 s (4 atoms, 2,916 k-points, 2 steps) to 76 min (64 atoms, 36 k-points, 4 steps) on 16 vCPUs (AMD EPYC), summing to 2.4 h.", "r²SCAN single point with band energies, 2 runs (4 atoms): 8 s (686 k-points, bands at 140 k-points) and 31 s (3,456 k-points, bands at 118 k-points, spin-polarised) on 4 vCPUs.", "r²SCAN single point with density of states (4 atoms, 2,000 k-points): 11 s on 4 vCPUs (Intel Xeon).", "r²SCAN+SOC single point with density of states (4 atoms, 2,000 k-points): 18 s on 16 vCPUs (Intel Xeon).", "The learned potential PET-MAD, first guess at the structure, which DFT may not use (4 atoms): 10 s on 4 vCPUs (Intel Xeon).", "The learned potential PET-OMat, relaxations of the shaken end members, with the choice of their supercell (64 atoms): 18 s on 4 vCPUs (AMD EPYC).", "icet and the learned potential PET-OMat, search for a special quasirandom structure, and its relaxation to start DFT from (64 atoms): 88 s on 4 vCPUs (AMD EPYC).", "r²SCAN relaxation, unconverged (64 atoms, 36 k-points, spin-polarised, 6 steps): 1.8 h on 16 vCPUs (AMD EPYC).", "Together these used 74 vCPU-hours.", "Of these, the runs added for a random alloy's supercell (methods run: r²SCAN, a learned potential) used 74 vCPU-hours.", "A calculation may also rest on runs that weren't added for it.", "Its runs, timed or not, include those on its pure end members."]}}